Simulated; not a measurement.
{"formula": "ThRe4Si2", "space_group": "Pnnm", "property": "optical response and colour of a metal", "method": {"name": "r²SCAN", "program": "dft", "known_error": "In our tests on 21 metals, its reflectance near 633 nm missed the measured one by 4 percentage points in the median, but by 19 to 28 in copper, TiN and AuAl₂, and in an earlier test by 38 in VN."}, "notes": ["The spectrum is that of independent particles, without local fields or spin–orbit coupling. The free electrons' damping isn't calculated, but taken as 0.1 eV. The transitions between bands are smeared by 0.1 eV, and their lifetimes, which would smooth peaks and dips, are left out.", "A reflectance is a flat surface's at normal incidence, and the colour is that of its mirror reflection in daylight. They and ε are means over polarisations. The film is free-standing and has that mean ε, and the sunlight is AM1.5G. The sphere is far smaller than the wavelength, and a value for a range is a mean over photon energy.", "The lowest plasmon is taken as the first energy at which ε₁ rises through zero with an ε₂ under 2, or under 5 if that zero is sharp. The strongest peak of energy loss can lie far higher. Over 8 eV ε₁ often grazes zero, so the plasmon can be many eV wide, and another zero could have counted. Its energy hasn't been tested against measurement."], "values": {"unscreened_plasma_energy_of_free_electrons_eV": 1.99, "least_unscreened_plasma_energy_over_polarisations_eV": 1.05, "polarisation_of_plasmon_and_onset": "along c", "lowest_plasmon_eV": 20.12, "interband_onset_eV": null, "reflectance_percent": {"450 nm": 53, "550 nm": 50, "633 nm": 49, "650 nm": 50}, "permittivity_at_633_nm": {"ε1": 17, "ε2": 20}, "interband_ε2": {"0.5 eV": 29, "0.75 eV": 23, "1 eV": 22, "1.25 eV": 23, "1.5 eV": 22, "2 eV": 20, "3 eV": 27, "5 eV": 13}, "colour_CIELAB": {"L*": 76, "a*": 0, "b*": -3, "C*": 3}, "sunlight_absorbed_by_an_opaque_piece_percent": 48, "daylight_through_a_10_nm_film_percent": 18, "width_of_hyperbolic_range_eV": 0.0, "absorption_of_a_small_sphere_in_water_um2_per_um3": {"400 to 700 nm": 6.7, "700 to 1350 nm": 3.0}, "mean_interband_ε2_from_800_to_2500_nm": 23}, "structure": {"cell": {"a": 7.202, "b": 15.64, "c": 4.167}, "sites": [["Th", "4g", 0.0885, 0.1174, 0], ["Re", "4g", 0.0683, 0.5802, 0], ["Re", "4g", 0.2384, 0.3205, 0], ["Re", "4g", 0.359, 0.9485, 0], ["Re", "4g", 0.5003, 0.2063, 0], ["Si", "4g", 0.193, 0.7267, 0], ["Si", "4g", 0.3253, 0.474, 0]], "relaxed_in": "r²SCAN", "starting_structure": "a measured one from the Crystallography Open Database"}, "ground_state": {"method": "r²SCAN", "program": "dft", "energy_above_hull_meV_per_atom": 0, "magnetic_order": "none"}, "notes_on_the_results": {"notes": ["The free electrons' plasma energy is 1.99 eV (1.0 along a, 1.5 along b and 2.9 along c). The plasmon is given for light polarised along c, where the crystal conducts best. That polarisation's ε₁ first rises through zero at 0.41 eV, but with an ε₂ of 39 that is too damped to count as a plasmon. The lowest zero that is sharp, or has little loss, is the plasmon at 20.12 eV.", "Up to 8 eV, the mean ε₂ of the transitions between bands has a local peak of 27 at 3.0 eV. For light polarised along c, the ε₂ of the transitions between bands is already over 1 at 0.3 eV, the lowest energy that is looked at, so no onset is given. A clear window, in which it stays under 1 just above the plasmon, is looked for only where the plasmon lies under 5 eV.", "At 633 nm, depending on the polarisation, it reflects 51% along a, 49% along b and 48% along c, a contrast of 3 points.", "The absorption of a small sphere of it in water has no strong, clear peak between 0.5 and 5 eV, but rises to 40 μm² per μm³ by 5 eV. The sphere's plasmon needs ε₁ near −3.5 and a small ε₂.", "From 3.85 eV to 4.14 eV, ε₁ is negative for one polarisation and positive for another, and that is the widest of several such stretches. But to count as hyperbolic it has to be larger in size than ε₂ in both, and no such range is 0.05 eV wide. Within that stretch it comes nearest at 4.04 eV, where ε is 1.7 + 23i along a, −0.91 + 20i along b and −1.8 + 21i along c."]}, "run_times": {"this_property": ["r²SCAN single point with independent-particle optics (28 atoms, 140 k-points, 70-point k-mesh for the optics, 429 bands, k·p interpolation between the k-points): 3.6 min on 16 vCPUs (Intel Xeon)."]}}